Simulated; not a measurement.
{"material": "amorphous SiO₂/largely crystalline HfO₂ with an oxide layer of 50% Ba and 50% In, at 3.6×10¹⁴ cations/cm²", "family": "thinner and thicker dipole layers between amorphous silica and largely crystalline hafnia", "design": {"dopant": "Ba", "codopant": "In", "share": 50, "cations": 4}, "added_cations_1e14_per_cm2": {"Ba": 1.81, "In": 1.81}, "method": "Learned potentials made this structure. NEP89 quenched the two films, and PET-MAD relaxed them, and then, with every mass set to 25 u, melted the middle of the stack at 5000 K, held it at 3200 K for 4.5 ps, cooled it to 1400 K in 9 ps and then to 100 K, and relaxed it. r²SCAN at 500 eV (PAW, Γ point, dipole correction) then relaxed it for up to 12 steps, towards 0.12 eV/Å. Atoms tagged 0 stayed where the potentials put them, and those tagged 2 moved as one body. The undoped stacks' and crystalline oxides' values were calculated beforehand in the DFT code, with the same PAW files. A threshold shift is the vacuum step of a blank, which is the same stack with a layer of HfO₂, less this stack's. The blank's layer has as many cations as this one. What HSE06 adds to the blank is taken from a blank with eight. No cell was tested for whether bonds still join the silica to the hafnia.", "check_against_measurements": "At this dose the method failed its check. With La, Al and Y, mean shifts from the blank were 0.165 V off, where predicting no shift gives 0.166, though the three came out in the measured order. From the stack with no layer, which wasn't the check's zero, they were 0.05 V off. The measured values were interpolated or scaled from other doses, and the other elements and quantities are unchecked at this one. No measured shift was compared for Ba. No measured shift was compared for In.", "limits": "There is no silicon channel, gate metal or fixed charge, and the layer was put at the interface by hand. The potentials have no explicit long-range electrostatics. PET-MAD's energies favour large dipoles more than r²SCAN's do, so it probably exaggerates differences between layers. The slab's free faces can set its gap. The melt's height is fixed by an assumed volume for each oxide, which the added thickness mostly repeats.", "note": "This is one small glass. Its step scatters from glass to glass by 0.6 to 1.2 V, depending on the layer, so only the mean of many is a prediction. A state's shares are as the DFT code divides it among the atoms, and another division would give other shares.", "zero_of_the_shifts": "The blank only adds HfO₂ to HfO₂, which should shift nothing, yet its vacuum step lies 0.21 ± 0.05 V from that of the stack with no layer, for an unknown cause. So the zero of these shifts is unsure by about that much, and those from the blank were mostly more negative than the measured ones.", "threshold_shift_of_all_cells_V": {"mean": -0.468, "standard_error": 0.082, "cells": 128, "mean_from_the_stack_with_no_layer": -0.255}, "r2SCAN": {"vacuum_step_hafnia_less_silica_eV": -1.545, "slab_gap_eV": 3.647, "highest_filled_state_shares": {"Si": 0.02, "O": 0.96, "Hf": 0.02, "Ba": 0.0, "In": 0.0}, "lowest_empty_state_shares": {"Si": 0.05, "O": 0.53, "Hf": 0.06, "Ba": 0.01, "In": 0.35}, "threshold_shift_V": -0.033, "largest_force_left_eV_per_angstrom": 0.109, "dopants": {"Ba": {"effective_coordination_number": 6.12, "oxygen_bond_angstrom": 2.831, "share_of_its_oxygens_on_Si": 0.75, "share_of_its_oxygens_on_Hf": 0.42}, "In": {"effective_coordination_number": 4.77, "oxygen_bond_angstrom": 2.105, "share_of_its_oxygens_on_Si": 0.44, "share_of_its_oxygens_on_Hf": 0.67}}, "Si_O_Si_bridges": 40, "oxygens_on_one_Si": 16, "O_O_bonds": 0}, "structure_from_the_learned_potentials": {"cell_angstrom": [10.5, 10.5, 28.0], "elements": "Si O O O O Si O Si O O O O O O O O Si O O O O Si Si O Si Si Si Si O O O O O O O O O Si O O O Si Si O O O Si O Si Si Si Si O O Si O O O O O O O Si Si O O Si Si O Si O O O O O O O Hf O O O O O O Hf Hf Hf Hf Hf Hf Hf O O Hf Hf Hf Hf Hf Hf Hf Hf Hf Hf O O O O O Hf O O O Hf O O Hf O O O O O O O O O O O O O Hf O O Hf O O O O O Hf O O O O O Ba O O In O Ba In O O", "tags": "000001100110010111111111100010001000000110111110011101001001010011111110221112121112121112222121111112212212211121221112221222122211222211122112111111111", "positions_angstrom": [[9.438, 1.567, 7.396], [3.667, 6.087, 7.555], [10.252, 8.343, 5.775], [7.912, 2.169, 7.549], [0.241, 3.894, 8.677], [0.129, 6.845, 11.733], [5.957, 2.933, 14.845], [0.986, 3.529, 7.304], [6.335, 0.138, 7.31], [6.97, 5.771, 14.292], [2.872, 0.563, 11.944], [3.45, 8.221, 9.079], [4.907, 9.695, 5.418], [1.459, 2.21, 10.664], [9.073, 8.654, 8.275], [8.097, 1.336, 13.974], [7.226, 5.076, 19.005], [6.825, 5.176, 11.131], [0.51, 5.498, 10.885], [5.417, 0.26, 11.606], [1.449, 7.444, 12.374], [6.411, 6.707, 10.824], [7.555, 2.775, 14.379], [9.376, 6.588, 12.714], [10.038, 4.872, 9.736], [6.342, 1.71, 7.665], [2.511, 9.424, 8.488], [1.383, 8.343, 5.979], [2.487, 7.119, 14.736], [2.467, 2.821, 7.426], [5.47, 8.047, 7.359], [5.261, 2.635, 6.849], [6.782, 2.538, 11.448], [9.355, 0.16, 6.615], [1.267, 4.969, 6.629], [10.402, 2.577, 6.54], [9.43, 6.233, 9.015], [3.481, 10.419, 5.83], [10.253, 1.352, 8.79], [1.695, 10.283, 9.578], [5.319, 6.586, 9.628], [2.72, 5.62, 6.309], [4.133, 10.275, 12.583], [8.961, 3.921, 10.531], [5.96, 1.619, 9.226], [6.113, 7.377, 12.271], [2.81, 2.141, 11.556], [7.583, 8.795, 6.03], [6.082, 9.27, 6.495], [5.585, 1.695, 10.766], [5.745, 6.66, 13.75], [9.033, 7.687, 9.531], [2.229, 6.995, 5.545], [10.133, 0.461, 11.353], [9.071, 9.065, 6.686], [2.196, 9.582, 5.26], [3.715, 8.701, 12.699], [1.453, 8.596, 7.585], [3.56, 4.339, 5.642], [7.568, 7.698, 10.227], [3.37, 10.364, 7.471], [10.086, 8.036, 10.711], [4.518, 7.212, 8.368], [3.714, 2.834, 6.329], [7.381, 1.172, 16.98], [8.5, 3.479, 15.546], [2.351, 8.153, 13.494], [7.684, 3.881, 11.524], [4.198, 2.52, 10.811], [0.566, 0.877, 10.135], [4.333, 0.356, 14.08], [3.457, 1.497, 5.399], [0.328, 9.937, 20.713], [3.832, 2.163, 20.922], [1.586, 1.404, 15.667], [3.746, 9.189, 16.798], [1.71, 9.486, 14.151], [7.331, 0.691, 22.302], [5.594, 0.814, 18.822], [7.327, 9.936, 20.715], [3.895, 1.208, 16.821], [8.468, 6.02, 18.594], [1.966, 0.846, 18.434], [5.579, 7.098, 22.733], [5.332, 7.955, 16.796], [3.83, 0.689, 22.301], [9.14, 7.633, 17.236], [7.356, 10.203, 18.525], [8.96, 5.718, 14.508], [2.079, 8.528, 21.198], [9.08, 3.281, 21.218], [9.078, 4.655, 22.687], [2.081, 1.841, 22.737], [2.304, 2.537, 17.277], [5.58, 8.528, 21.198], [0.292, 4.787, 18.576], [0.435, 9.966, 18.625], [2.907, 10.486, 15.413], [1.61, 5.703, 15.767], [3.824, 5.255, 18.585], [3.83, 10.218, 18.622], [7.329, 5.947, 22.312], [3.829, 5.948, 22.312], [4.466, 6.263, 16.989], [9.079, 7.096, 22.733], [5.578, 9.902, 22.665], [8.861, 7.504, 15.271], [2.077, 4.655, 22.687], [5.58, 3.279, 21.219], [0.371, 4.977, 14.403], [5.757, 5.69, 19.14], [2.148, 8.886, 19.159], [0.329, 5.947, 22.311], [1.972, 5.846, 17.885], [3.827, 4.687, 20.733], [0.33, 0.691, 22.301], [7.281, 8.68, 17.164], [9.256, 3.515, 19.183], [1.966, 3.63, 19.111], [0.328, 4.689, 20.731], [5.579, 4.656, 22.686], [7.33, 4.689, 20.732], [0.19, 8.836, 17.051], [0.33, 2.166, 20.922], [9.082, 9.9, 22.666], [2.078, 7.097, 22.731], [5.549, 7.876, 14.818], [3.83, 7.411, 20.916], [0.328, 7.41, 20.914], [9.08, 8.526, 21.198], [2.741, 4.019, 15.713], [10.238, 5.89, 16.803], [2.081, 3.28, 21.218], [9.08, 1.84, 22.74], [7.329, 7.41, 20.915], [7.331, 2.165, 20.923], [0.302, 3.278, 17.175], [7.093, 3.705, 18.082], [8.837, 2.55, 17.467], [5.582, 1.84, 22.74], [2.08, 9.902, 22.666], [4.176, 3.481, 17.909], [9.067, 8.797, 19.096], [3.825, 9.936, 20.713], [8.424, 9.607, 12.748], [2.734, 3.029, 12.897], [4.502, 5.68, 13.45], [4.156, 3.85, 14.169], [8.153, 3.805, 13.101], [0.236, 2.392, 13.647], [5.667, 2.287, 17.118], [5.386, 8.764, 18.92], [9.296, 0.797, 18.439]]}, "structure_after_r2SCAN": {"cell_angstrom": [10.5, 10.5, 28.0], "elements": "Si O O O O Si O Si O O O O O O O O Si O O O O Si Si O Si Si Si Si O O O O O O O O O Si O O O Si Si O O O Si O Si Si Si Si O O Si O O O O O O O Si Si O O Si Si O Si O O O O O O O Hf O O O O O O Hf Hf Hf Hf Hf Hf Hf O O Hf Hf Hf Hf Hf Hf Hf Hf Hf Hf O O O O O Hf O O O Hf O O Hf O O O O O O O O O O O O O Hf O O Hf O O O O O Hf O O O O O Ba O O In O Ba In O O", "tags": "000001100110010111111111100010001000000110111110011101001001010011111110221112121112121112222121111112212212211121221112221222122211222211122112111111111", "positions_angstrom": [[9.438, 1.567, 7.396], [3.667, 6.087, 7.555], [10.252, 8.343, 5.775], [7.912, 2.169, 7.549], [0.241, 3.894, 8.677], [0.228, 6.941, 11.659], [6.09, 3.146, 14.75], [0.986, 3.529, 7.304], [6.335, 0.138, 7.31], [7.1, 5.998, 14.319], [2.979, 0.714, 11.829], [3.45, 8.221, 9.079], [4.907, 9.695, 5.418], [1.538, 2.301, 10.556], [9.073, 8.654, 8.275], [8.257, 1.55, 13.949], [7.372, 5.468, 18.829], [6.875, 5.262, 11.087], [0.617, 5.581, 10.828], [5.523, 0.394, 11.586], [1.531, 7.589, 12.297], [6.451, 6.789, 10.793], [7.691, 2.983, 14.324], [9.46, 6.692, 12.622], [10.109, 4.918, 9.729], [6.342, 1.71, 7.665], [2.511, 9.424, 8.488], [1.383, 8.343, 5.979], [2.614, 7.405, 14.64], [2.467, 2.821, 7.426], [5.47, 8.047, 7.359], [5.261, 2.635, 6.849], [6.87, 2.654, 11.429], [9.355, 0.16, 6.615], [1.267, 4.969, 6.629], [10.402, 2.577, 6.54], [9.43, 6.233, 9.015], [3.481, 10.419, 5.83], [10.253, 1.352, 8.79], [1.718, 10.311, 9.569], [5.334, 6.621, 9.631], [2.72, 5.62, 6.309], [4.218, 10.442, 12.513], [9.057, 3.979, 10.553], [6.012, 1.646, 9.223], [6.21, 7.501, 12.226], [2.893, 2.285, 11.444], [7.583, 8.795, 6.03], [6.082, 9.27, 6.495], [5.673, 1.816, 10.752], [5.865, 6.847, 13.725], [9.065, 7.701, 9.522], [2.229, 6.995, 5.545], [10.244, 0.578, 11.394], [9.071, 9.065, 6.686], [2.196, 9.582, 5.26], [3.812, 8.87, 12.587], [1.453, 8.596, 7.585], [3.56, 4.339, 5.642], [7.601, 7.758, 10.182], [3.37, 10.364, 7.471], [10.165, 8.103, 10.631], [4.518, 7.212, 8.368], [3.714, 2.834, 6.329], [7.557, 1.531, 16.856], [8.634, 3.754, 15.455], [2.435, 8.378, 13.363], [7.757, 4.001, 11.495], [4.305, 2.677, 10.757], [0.624, 0.935, 10.119], [4.376, 0.557, 14.002], [3.457, 1.497, 5.399], [0.513, 10.373, 20.546], [4.017, 2.599, 20.754], [1.664, 1.677, 15.572], [3.902, 9.494, 16.685], [1.798, 9.734, 13.986], [7.516, 1.127, 22.135], [5.758, 1.186, 18.652], [7.512, 10.373, 20.548], [4.021, 1.527, 16.64], [8.569, 6.44, 18.368], [2.144, 1.22, 18.33], [5.764, 7.534, 22.566], [5.495, 8.283, 16.67], [4.015, 1.125, 22.133], [9.309, 8.03, 17.018], [7.519, 10.562, 18.354], [9.099, 5.946, 14.473], [2.264, 8.964, 21.03], [9.264, 3.717, 21.05], [9.262, 5.091, 22.519], [2.265, 2.277, 22.57], [2.447, 2.865, 17.124], [5.764, 8.964, 21.03], [0.468, 5.181, 18.411], [0.601, 10.343, 18.457], [2.937, 10.715, 15.321], [1.756, 5.943, 15.588], [3.969, 5.588, 18.417], [4.001, 10.597, 18.458], [7.513, 6.383, 22.145], [4.013, 6.384, 22.144], [4.636, 6.592, 16.836], [9.263, 7.533, 22.565], [5.762, 10.338, 22.497], [9.015, 7.834, 15.058], [2.262, 5.091, 22.519], [5.765, 3.716, 21.051], [0.501, 5.192, 14.27], [5.895, 6.058, 18.981], [2.315, 9.264, 18.989], [0.514, 6.383, 22.143], [2.128, 6.208, 17.681], [4.012, 5.124, 20.565], [0.515, 1.127, 22.133], [7.461, 9.062, 16.966], [9.414, 3.962, 19.029], [2.151, 4.048, 18.945], [0.513, 5.125, 20.564], [5.764, 5.092, 22.519], [7.514, 5.126, 20.564], [0.346, 9.264, 16.833], [0.514, 2.602, 20.755], [9.267, 10.336, 22.498], [2.263, 7.533, 22.564], [5.692, 8.145, 14.702], [4.014, 7.847, 20.748], [0.513, 7.847, 20.747], [9.264, 8.962, 21.03], [2.906, 4.278, 15.574], [10.372, 6.245, 16.607], [2.266, 3.716, 21.05], [9.265, 2.276, 22.572], [7.514, 7.846, 20.747], [7.516, 2.601, 20.756], [0.467, 3.653, 17.044], [7.242, 4.063, 17.96], [9.003, 2.916, 17.363], [5.767, 2.276, 22.572], [2.265, 10.338, 22.499], [4.337, 3.807, 17.775], [9.261, 9.176, 18.914], [4.009, 10.372, 20.545], [8.55, 9.667, 12.878], [2.804, 3.186, 12.782], [4.621, 5.866, 13.437], [4.266, 3.993, 14.008], [8.228, 4.004, 13.059], [0.3, 2.549, 13.453], [5.813, 2.625, 16.966], [5.604, 9.157, 18.767], [9.486, 1.186, 18.318]]}, "run_times": ["melt and quench of 2 cells with the learned potential PET-MAD, 64 runs (153 atoms): 2,117 to 4,718 s each on 4 vCPUs (AMD EPYC, Intel Xeon).", "r²SCAN relaxation, 128 runs (153 atoms): 93 to 873 s each on 16 vCPUs (AMD EPYC, Intel Xeon).", "HSE06 single point, 4 runs (153 atoms): 339 to 853 s each on 16 vCPUs (AMD EPYC, Intel Xeon)."]}